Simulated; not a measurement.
{"formula": "CaGa2As2", "space_group": "R-3m", "property": "surface energy and band edges", "of": {"face": "(1 0 -1 1)", "termination": "half a plane of Ca, with As at 0.88 Å beneath it as cut"}, "method": {"name": "r²SCAN on a slab, with HSE06 for the band edges that are marked so", "program": "dft", "known_error": "In our tests on ten faces, ionisation energies were on average 0.4 eV off in HSE06 and 0.8 in r²SCAN, and up to 1.1 and 1.7 too low (MgO), and seven faces' affinities 0.3 and 0.4 eV off on average, and up to 0.9 and 1.2; the surface energy is untested."}, "notes": ["The cut leaves half of one plane on each side, and a face that ends in a whole plane can have very different values.", "The cut breaks 9.0 Ca–As (3.00 Å) and 6.0 Ga–As (2.52 Å) bonds per nm², for the two new faces together.", "The slab is bare and stoichiometric. A learned potential (PET-OMat) chose its cut and starting positions, from which r²SCAN relaxed it, with its middle held. A reconstruction may have been missed."], "caution": "The crystal's structure or ground state is in some doubt; see the notes after the results.", "values": {"surface_energy_J_per_m2": 0.84, "ionisation_energy_eV": 2.59, "electron_affinity_eV": 2.41, "ionisation_energy_hse06_eV": 2.68, "electron_affinity_hse06_eV": 2.28, "gap_at_face_eV": 0.18, "tensile_surface_stress_averaged_over_directions_N_per_m": 0.5, "outer_atoms_move_out_from_slab_middle_A": {"Ca": -0.15}}, "structure": {"cell": {"a": 3.987, "c": 24.966}, "sites": [["Ca", "3a", 0, 0, 0], ["Ga", "6c", 0, 0, 0.4513], ["As", "6c", 0, 0, 0.2564]], "relaxed_in": "r²SCAN", "starting_structure": "a calculated one from the Materials Project", "slab": {"atoms": 70, "thickness_A": 23.9, "surface_cell": {"a": 7.97, "b": 8.63, "gamma": 103.3}}}, "ground_state": {"method": "r²SCAN", "program": "dft", "energy_above_hull_meV_per_atom": 0, "magnetic_order": "none"}, "notes_on_the_results": {"notes": ["Another cut of this face gives 0.81 J/m².", "The remaining notes are on the crystal's structure and ground state.", "In r²SCAN, a gap as narrow as this crystal's is often half the real one, or less."]}, "run_times": {"this_property": ["The learned potential PET-OMat, first guess at the structure, which DFT may not use (5 atoms): 7 s on 4 vCPUs (Intel Xeon).", "The learned potential PET-OMat, screening and relaxations of candidate slabs, 3 runs (at most 128 atoms): from 38 s (1 face) to 2.4 min (12 faces) on 16 vCPUs, summing to 3.8 min.", "r²SCAN relaxation in a fixed cell (25 atoms, 18 k-points, cell with vacuum, 5 steps): 5.2 min on 4 vCPUs (AMD EPYC 7571).", "r²SCAN relaxation in a fixed cell, 7 runs (cell with vacuum): from 28 s (35 atoms, 18 k-points, 5 steps) to 2.4 min (70 atoms, 9 k-points, 6 steps) on 16 vCPUs, summing to 8.5 min.", "r²SCAN single point, 7 runs: from 20 s (5 atoms, 352 k-points) to 65 s (25 atoms, 24 k-points, cell with vacuum) on 4 vCPUs, summing to 4.2 min.", "r²SCAN single point, 12 runs (cell with vacuum): from 16 s (35 atoms, 24 k-points) to 1.9 min (35 atoms, 98 k-points) on 16 vCPUs (AMD EPYC), summing to 11 min.", "r²SCAN single point with band energies, 4 runs (cell with vacuum): from 43 s (35 atoms, 24 k-points, bands at 21 k-points) to 4.4 min (70 atoms, 16 k-points, bands at 20 k-points) on 16 vCPUs, summing to 11 min.", "r²SCAN single point with band energies, 2 runs (5 atoms, bands at 1 k-point): 6 s (200 k-points) and 7 s (196 k-points) on 4 vCPUs (AMD EPYC).", "HSE06 single point with band energies, 2 runs (5 atoms, 196 k-points, bands at 3 k-points): 15 to 46 s each on 16 vCPUs.", "HSE06 single point (25 atoms, 10 k-points, cell with vacuum): 8.8 min on 16 vCPUs (AMD EPYC).", "HSE06 single point, 3 runs (50 atoms, 6 k-points, cell with vacuum): 39 to 48 min each on 32 vCPUs (AMD EPYC), summing to 2.2 h.", "Together these used 82 vCPU-hours.", "These runs were for 5 cuts of its faces together."]}}